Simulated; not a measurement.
{"formula": "TlTcH2Cl8", "space_group": "C2/m", "property": "relaxed structure and formation energy", "method": {"name": "r²SCAN+rVV10", "program": "our DFT code", "known_error": "On molecular and organic crystals with hydrogen in our tests, none with a Hubbard U, it put 14 formation energies 0.1 eV per atom below their measured enthalpies, and made volumes 5% too small, on average. Its competing phases and elements may have used any of our builds. Put on one zero, their energies agreed within 0.13 meV per atom in nine of ten, but about one magnetic run in fifty ended in another state."}, "notes": ["The values with spin–orbit coupling rest on a further run, with no atom moved and the spins started along c. All the others leave it out. In our tests on six compounds, our DFT code and VASP differed by 0.01 eV per atom on average in the coupling's effect on the formation energy.", "The hull is built from a list of measured and predicted phases of these elements, in the same method. Most of those were relaxed by a learned potential and then loosely by DFT, which in a few left the potential's cell as it was.", "In our tests the cohesive energies of 22 transition metals missed by 0.4 eV per atom on average, and a compound carries its elements' errors in proportion.", "Without spin–orbit coupling, which lowers free atoms of Tl, Pb, Bi and Po, the cohesive energy is too high.", "The density takes Tc's mass number as 98.", "A label such as Cl1 counts that element's sites, in the structure's order.", "Through its 6 Cl, Tl shares edges with 2 Tc. Through its 6 Cl, Tc shares edges with 2 Tl.", "The formation energy is relative to hcp Tl, hcp Tc, H₂ molecules and Cl₂ molecules.", "Our list of phases has no other structure of this formula, so none was compared.", "Technetium has no stable isotope, so this crystal is radioactive.", "Its gap is called direct or indirect in the zone of the magnetic cell, which is twice as large as the crystal's primitive cell and folds its bands.", "Without a U, the gap in r²SCAN+rVV10 of a compound with moments on an open d shell can be several times too narrow.", "r²SCAN+rVV10 can choose the wrong magnetic order, or give one to a crystal that really has none."], "values": {"formation_energy_eV_per_atom": -0.889, "energy_above_hull_meV_per_atom": 35, "cohesive_energy_eV_per_atom": 2.9, "band_gap_eV": 0.22, "gap_is_direct": false, "least_direct_gap_eV": 0.29, "density_g_per_cm3": 3.48, "volume_Å3_per_atom": 23.41, "magnetic_order": "antiferromagnetic", "kind_of_order_is_decided_in_this_method": true, "net_moment_μB_per_formula_unit": 0.0, "formation_energy_with_spin_orbit_eV_per_atom": -0.877, "band_gap_with_spin_orbit_eV": 0.22, "dimensions_of_bonding": 1, "is_polar": false, "nearest_neighbours_Å": {"H–Cl": 1.33, "Tc–Cl": 2.34, "Tl–Cl": 2.76}, "neighbours": {"Tl": "6 Cl (4 at 2.76 and 2 at 3.02 Å) [TlCl₆ octahedron, angles 74 to 106°]", "Tc": "6 Cl (2 at 2.34 and 4 at 2.35 Å) [TcCl₆ octahedron]", "H": "1 Cl at 1.33 Å, facing 1 Cl at 2.06 Å (Cl–H···Cl 179°)", "Cl1": "1 H at 2.06 Å (bonded to another atom) and 1 Tc at 2.34 Å", "Cl2": "1 H at 1.33 Å and 1 Tl at 3.02 Å", "Cl3": "1 Tc at 2.35 Å and 1 Tl at 2.76 Å (Tc–Cl–Tl 98°)"}, "shortest_distances_of_other_pairs_Å": {"Tl–Tc": 3.86}, "lowest_mixture_of_other_formulas": [{"formula": "HCl", "space_group": "Cmc2_1", "share_of_atoms": 0.333, "formation_energy_eV_per_atom": -0.632, "structure_is_from": "the Materials Project"}, {"formula": "TcCl4", "space_group": "Pbca", "share_of_atoms": 0.312, "formation_energy_eV_per_atom": -1.039, "structure_is_from": "the Materials Project"}, {"formula": "Tl2TcCl6", "space_group": "Fm-3m", "share_of_atoms": 0.188, "formation_energy_eV_per_atom": -1.236, "structure_is_from": "Alexandria"}, {"formula": "TlCl3", "space_group": "C2/m", "share_of_atoms": 0.167, "formation_energy_eV_per_atom": -0.939, "structure_is_from": "the Materials Project"}], "energy_above_that_mixture_meV_per_atom": 35}, "structure": {"cell": {"a": 10.042, "b": 7.267, "c": 7.726, "beta": 94.74}, "sites": [["Tl", "2a", 0, 0, 0], ["Tc", "2c", 0, 0, 0.5], ["H", "4i", 0.2739, 0, 0.7918], ["Cl", "4i", 0.2339, 0, 0.5254], ["Cl", "4i", 0.2968, 0, 0.9643], ["Cl", "8j", -0.0007, 0.2283, 0.2849]], "relaxed_in": "r²SCAN+rVV10", "before_relaxation": {"source": "a calculated one from the Alexandria database", "space_group": "C2/m", "cell": {"a": 10.581, "b": 8.735, "c": 7.887, "beta": 94.14}, "sites": [["Tl", "2a", 0, 0, 0], ["Tc", "2c", 0, 0, 0.5], ["H", "4i", 0.2642, 0, 0.7941], ["Cl", "4i", 0.2234, 0, 0.5401], ["Cl", "4i", 0.2873, 0, 0.9636], ["Cl", "8j", 0.0106, 0.1902, 0.2891]]}}, "notes_on_the_results": {"notes": ["DFT reaches this structure both by itself and after a learned potential has taken the relaxation's first steps. No distortion of lower symmetry was looked for, except any that an order of spins or orbitals brings, so the crystal may be unstable against one.", "The strongest bonds, judged by their lengths, form chains, and the shortest contact between those is H–Cl at 3.11 Å. Between atoms other than H it is Cl–Cl at 3.53 Å.", "Spin–orbit coupling changes the gap by at most a third, and on average narrows the direct gaps by under a third of the least one, so the bands are taken not to be inverted by it."]}, "run_times": {"relaxation_and_ground_state": ["The learned potential PET-MAD, first guess at the structure, which DFT may not use (12 atoms): 14 s on 4 vCPUs (AMD EPYC).", "Our DFT code, r²SCAN+rVV10 single point, 8 runs (12 atoms): from 9 s (48 k-points, light settings) to 29 s (36 k-points, spin-polarised) on 4 vCPUs (Intel Xeon), summing to 3.2 min.", "Our DFT code, r²SCAN+rVV10 single point, 13 runs (spin-polarised): from 5 s (12 atoms, 60 k-points, light settings) to 22 s (24 atoms, 32 k-points, light settings) on 16 vCPUs, summing to 2.4 min.", "Our DFT code, r²SCAN+rVV10 relaxation, 6 runs (spin-polarised): from 8 s (12 atoms, 24 k-points, 7 steps) to 39 s (12 atoms, 144 k-points, 10 steps) on 16 vCPUs, summing to 1.8 min.", "Our DFT code, r²SCAN+rVV10 single point with band energies, 4 runs (24 atoms, spin-polarised): from 12 s (24 k-points, bands at 14 k-points) to 29 s (72 k-points, bands at 15 k-points) on 16 vCPUs, summing to 84 s.", "Our DFT code, r²SCAN+rVV10+SOC single point with band energies, 2 runs (24 atoms, 24 k-points): 41 s (bands at 14 k-points) and 86 s (with a search for the band edges over many further k-points) on 16 vCPUs (Intel Xeon).", "Together these used 2.3 vCPU-hours."]}}